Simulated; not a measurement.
{"formula": "Co5GaS8", "space_group": "F-43m", "property": "band gap", "method": {"name": "HSE06, without phonons or spin–orbit coupling", "program": "dft", "known_error": "In our tests on 44 magnetic insulators of 3d metals, HSE06 missed the measured gap, mostly an edge of absorption, by 0.7 eV on average, and was usually too wide."}, "notes": ["Whether the gap is direct is judged in the zone of the magnetic cell, which is twice as large as the crystal's primitive cell and folds its bands.", "HSE06 can open a false gap in a magnetic chalcogenide, pnictide or intermetallic compound of V, Cr, Fe, Co or Ni that is really a metal, or make a real gap far too wide: in one of our tests three times the measured one.", "The remaining notes are on the crystal's structure and ground state.", "r²SCAN's large moments can open a gap in a chalcogenide or pnictide of Fe, Co or Ni that is really a metal, as FeSe is, though a real gap may also be over twice as wide.", "r²SCAN can choose the wrong magnetic order, or give one to a crystal that really has none."], "caution": "The crystal's structure or ground state is in some doubt; see the notes after the results.", "values": {"band_gap_eV": 0.74, "gap_type": "indirect", "least_direct_gap_eV": 1.11}, "structure": {"cell": {"a": 9.525}, "sites": [["Co", "4a", 0, 0, 0], ["Co", "16e", 0.6275, 0.6275, 0.6275], ["Ga", "4c", 0.25, 0.25, 0.25], ["S", "16e", 0.3887, 0.3887, 0.3887], ["S", "16e", 0.8626, 0.8626, 0.8626]], "relaxed_in": "r²SCAN", "starting_structure": "a calculated one from the Alexandria database"}, "ground_state": {"method": "r²SCAN", "program": "dft", "energy_above_hull_meV_per_atom": 20, "band_gap_eV": 0.08, "magnetic_order": "antiferromagnetic"}, "notes_on_the_results": {"notes": ["The remaining notes are on the crystal's structure and ground state.", "The Co ions lie on a symmetry axis and, by a rough count from the net moment, may have their d level partly filled. Uniform strains that split it led to no clearly lower state, but no run started from a Jahn–Teller distortion that alternates from ion to ion. So r²SCAN could have missed a gap that needs such a distortion, or an order of the orbitals or charges.", "In its magnetic order, a distortion strains the crystal by up to 0.6% and shifts atoms by up to 0.04 Å, which is averaged out in the structure that is given."]}, "run_times": {"this_property": ["HSE06 single point with band energies (28 atoms, 25 k-points, bands at 4 k-points, spin-polarised): 2.8 min on 16 vCPUs (AMD EPYC).", "PBEsol+U single point, 2 runs (28 atoms, 16 k-points, spin-polarised): 17 to 23 s each on 4 vCPUs (AMD EPYC).", "PBEsol+U search for the lowest filling of the orbitals (28 atoms, 16 k-points, spin-polarised, light settings): 3.5 min on 4 vCPUs (AMD EPYC).", "HSE06 single point with band energies (28 atoms, 25 k-points, bands at 4 k-points, spin-polarised): 7.8 min on 16 vCPUs (AMD EPYC).", "Together these used 3.1 vCPU-hours."]}}